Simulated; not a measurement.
{"formula": "Cu2HgSiTe3Se", "space_group": "Cm", "property": "point defect", "of": {"defect": "Te on Se's site"}, "method": {"name": "r²SCAN+rVV10 supercell at one k-point, searched from several starting structures in PBEsol, corrected for its size, and set against HSE06's band edges", "program": "VASP 6.6.1, with our DFT code for the band edges and the permittivity, and pydefect 0.10.1 for the correction", "known_error": "This sort of defect wasn't checked systematically, but donors' levels deeper than 0.1 eV were 0.4 eV from measured ones on average, and anion vacancies' 0.6 eV; formation energies were 0.5 eV off for Schottky and Frenkel pairs, nearly all in halides, and a like calculation of neutral oxygen vacancies was 0.8 eV off."}, "notes": ["An electron that might trap itself beside it wasn't sought. Only the nearest neighbours are listed, so longer bonds may be left out.", "The remaining notes are on the crystal's structure and ground state.", "r²SCAN+rVV10 puts Cu's and Ag's filled d levels too high, so such a compound's gap is typically 0.6 to 1.1 eV too narrow, and can close.", "With spin–orbit coupling a gap in r²SCAN+rVV10 is usually too narrow, so it needn't be nearer the real one than the gap without."], "caution": "Some of these results are doubtful; see the notes after them.", "structure": {"cell": {"a": 8.51, "b": 8.543, "c": 7.121, "beta": 126.05}, "sites": [["Cu", "4b", 0, 0.2365, 0], ["Hg", "2a", 0.5011, 0, 0.4891], ["Si", "2a", 0.0069, 0, 0.4757], ["Te", "2a", 0.6368, 0, 0.2091], ["Te", "4b", 0.1328, 0.2275, 0.7585], ["Se", "2a", 0.0989, 0, 0.2275]], "relaxed_in": "r²SCAN+rVV10", "starting_structure": "a calculated one from the Open Quantum Materials Database"}, "values": {"host_band_gap_eV": 0.7, "stable_charges": [0], "transition_levels": [], "formation_energy_with_fermi_level_at_valence_band_top_eV": {"0": -0.03}, "formation_energy_with_fermi_level_in_mid_gap_eV": -0.03, "growth_for_these_energies": {"favours_the_defect": "most", "chemical_potentials_from_elements_at_0_K_eV": {"Te": -0.13, "Se": -0.61}, "in_equilibrium_with": ["the phases into which the crystal would decompose, in its place", "solid Cu₄Si from our own calculations", "solid Cu₇Te₄ from OQMD", "solid SiSe₂ (structure by analogy)", "solid Cu₃SiTe₄ from Alexandria"]}}, "ground_state": {"method": "r²SCAN+rVV10", "program": "our DFT code", "energy_above_hull_meV_per_atom": 23, "magnetic_order": "none"}, "notes_on_the_results": {"notes": ["Charges from +2 to −2 were calculated, in a supercell of 48 atoms whose images lie 11.1 Å apart. There, at one mean-value k-point, away from Γ, VASP relaxed 15 defect structures with PBEsol, and then, with r²SCAN+rVV10, the best at each charge that the defect held. A relaxation stops, often at its first step in the second functional, once it is predicted to gain under 4 meV more in the first or 8 meV in the second, and that gain is counted. One that runs out of steps may have up to 50 meV left. The size correction (after Kumagai and Oba) uses a static permittivity of 12.6 to 16.6 by axis, from our DFT code's perturbation theory with r²SCAN. That functional gives this crystal a direct gap of only 0.27 eV, so the permittivity is a rough one, from a coarse k-mesh that avoids the points of high symmetry.", "Aligned by the mean electrostatic potential, HSE06's valence-band top lies 0.43 eV below r²SCAN+rVV10's, and its conduction-band bottom 0.14 eV above r²SCAN+rVV10's, whose gap is 0.14 eV with the supercell's settings. Spin–orbit coupling is left out, and may narrow that gap by up to a few tenths of an eV. Unless it is said below, a deep level stays put while those edges move, so its depth changes by that edge's shift.", "The defect is neutral at every Fermi level, with no level in the gap.", "At a charge of 0, it has 1 Si at 2.52 Å, 2 Cu at 2.53 Å and 1 Hg at 2.84 Å, where Se had 1 Si at 2.32 Å, 2 Cu at 2.41 Å and 1 Hg at 2.77 Å.", "These energies put the crystal 23 meV per atom above its competing phases of other formulas, which is within the functional's error, so it is taken as level with them, which narrows the chemical potentials' range or fixes them.", "When neutral it costs about nothing, so it mixes freely with the host."]}, "run_times": {"this_property": ["Our DFT code, r²SCAN single point, 2 runs (8 atoms): 12 s (48 k-points) and 28 s (200 k-points) on 4 vCPUs (AMD EPYC).", "Our DFT code, r²SCAN single point with band energies (8 atoms, 5×5×5 k-mesh, bands at 172 k-points): 15 s on 16 vCPUs (AMD EPYC).", "Our DFT code, r²SCAN single point with band energies, 3 runs (8 atoms): from 11 s (100 k-points, bands at 4 k-points) to 20 s (5×5×5 k-mesh, bands at 5 k-points) on 4 vCPUs, summing to 51 s.", "Our DFT code, HSE06 single point with band energies, 2 runs (8 atoms, 75 k-points): 2.1 min (bands at 2 k-points) and 2.1 min (bands at 5 k-points) on 16 vCPUs (AMD EPYC).", "Our DFT code, HSE06 single point (8 atoms, 75 k-points): 81 s on 16 vCPUs (AMD EPYC).", "Our DFT code, r²SCAN DFPT permittivity and Born charges with their ground state (8 atoms, 45 k-points): 13 min on 4 vCPUs (Intel Xeon 6975P-C).", "Our DFT code, r²SCAN DFPT Γ-point phonons with their ground state (8 atoms, 45 k-points): 39 min on 4 vCPUs (AMD EPYC 9R45).", "pydefect, finite-size charge corrections, 12 runs: 2 to 3 s each on 4 vCPUs (AMD EPYC), summing to 32 s.", "Its runs, timed or not, include those on the perfect crystal, and any on an element, but not those behind its hull of competing phases."]}}